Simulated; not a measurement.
{"formula": "AgNO3", "space_group": "R3m", "property": "band gap under pressure", "method": {"name": "r²SCAN, from cells of slightly less and more volume with the shape and atoms relaxed, at 0 K", "program": "dft", "known_error": "In our tests of r²SCAN on nine mostly stiff crystals without moments, the gap's dE/d ln V was on average 1.0 eV from the measured one and its dE/dP 7 meV per GPa, though a soft crystal's error per GPa can be many times that."}, "notes": ["The remaining notes are on the crystal's structure and ground state.", "A real form can lie above another if it is made at high pressure or temperature. DFT can also misrank two forms, as r²SCAN puts rutile above anatase, and hcp Co above bcc.", "r²SCAN puts Cu's and Ag's filled d levels too high, so such a compound's gap is typically 0.8 to 1.5 eV too narrow, and can close."], "caution": "Some of these results are doubtful; see the notes after them.", "structure": {"cell": {"a": 5.087, "c": 8.172}, "sites": [["Ag", "3a", 0, 0, 0], ["N", "3a", 0, 0, 0.4203], ["O", "9b", 0.1423, 0.8577, 0.4179]], "relaxed_in": "r²SCAN", "starting_structure": "a calculated one from the Materials Project"}, "values": {"gap_slope_with_pressure_meV_per_GPa": -58.2, "gap_slope_with_log_volume_eV": 2.21, "least_direct_gap_slope_with_log_volume_eV": null, "hydrostatic_bulk_modulus_GPa": 38.0}, "measured": ["Measured on AgNO3 (Pbca): bulk modulus 28.8 GPa."], "ground_state": {"method": "r²SCAN", "program": "dft", "energy_above_hull_meV_per_atom": 24, "band_gap_eV": 2.08, "magnetic_order": "none"}, "notes_on_the_results": {"notes": ["With 2% less and more volume (steps of 0.02 in ln V), and the shape and atoms relaxed, the pressure changes by +0.81 and −0.72 GPa, which is a bulk modulus of 38.0 GPa. Each 1% of volume changes a by 0.16% and c by 0.68%.", "The r²SCAN gap changes by −45 meV when squeezed and by +43 meV when stretched, so dE/d ln V is 2.21 eV and dE/dP is −58.2 meV per GPa.", "The least direct gap changes by −18 meV when squeezed and by +8 meV when stretched. Those make no single slope. The squeezed side alone gives a dE/d ln V of 0.88 eV and the stretched side 0.41, and neither counts as a result.", "The remaining notes are on the crystal's structure and ground state.", "The crystal lies 24 meV per atom above another structure of this formula, one from the Materials Project in space group Pbca."]}, "run_times": {"this_property": ["r²SCAN relaxation in a fixed cell, 5 runs (5 atoms, 9×9×9 k-mesh): from 7 s (1 step) to 18 s (4 steps) on 4 vCPUs (AMD EPYC), summing to 56 s.", "r²SCAN single point with band energies, 3 runs (5 atoms, 175 k-points): from 6 s (bands at 53 k-points) to 6 s (bands at 63 k-points) on 4 vCPUs (AMD EPYC), summing to 18 s.", "Together these used 4.9 vCPU-minutes."]}}